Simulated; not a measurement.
{"material": "amorphous SiO₂/largely crystalline HfO₂ with an oxide layer of 75% Nd and 25% Sm", "family": "dipole layers between amorphous silica and largely crystalline hafnia", "design": {"dopant": "Sm", "codopant": "Nd", "share": 75}, "added_cations_1e14_per_cm2": {"Nd": 5.44, "Sm": 1.81}, "method": "Learned potentials made this structure. NEP89 quenched the two films, and PET-MAD relaxed them, and then, with every mass set to 25 u, melted the middle of the stack at 5000 K, held it at 3200 K for 4.5 ps, cooled it to 1400 K in 9 ps and then to 100 K, and relaxed it. r²SCAN in our DFT code at 500 eV (PAW, Γ point, dipole correction) then relaxed it for up to 12 steps, towards 0.12 eV/Å. Atoms tagged 0 stayed where the potentials put them, and those tagged 2 moved as one body. The undoped stacks' and crystalline oxides' values were calculated beforehand in our DFT code, with the same PAW files. A threshold shift is the vacuum step of a blank, which is the same stack with a layer of HfO₂, less this stack's. The learned potential is poor for open 4f shells, so it melted La in place of Nd, and only the DFT relaxation tells the two apart. There Nd is trivalent, with its 4f electrons held in the core, so their levels are left out of the gap. The learned potential is poor for open 4f shells, so it melted Y in place of Sm, and only the DFT relaxation tells the two apart. There Sm is trivalent, with its 4f electrons held in the core, so their levels are left out of the gap.", "check_against_measurements": "This method missed its check: for six elements, differences between mean shifts were 0.32 V off, where 0.25 was allowed and predicting no change gives 0.44. That supports a large change's direction, and not its size. The other quantities are unchecked. No measured shift was compared for Nd. No measured shift was compared for Sm.", "limits": "There is no silicon channel, gate metal or fixed charge, and the layer was put at the interface by hand. The potentials have no explicit long-range electrostatics. PET-MAD's energies favour large dipoles more than r²SCAN's do, so it probably exaggerates differences between layers. The slab's free faces can set its gap. The melt's height is fixed by an assumed volume for each oxide, which the added thickness mostly repeats.", "note": "This is one small glass. Its step scatters from glass to glass by 0.6 to 1.2 V, depending on the layer, so only the mean of many is a prediction. A state's shares are as our DFT code divides it among the atoms, and another division would give other shares.", "caution": "Some of these results are doubtful; see the notes after them.", "zero_of_the_shifts": "The blank only adds HfO₂ to HfO₂, which should shift nothing, yet its vacuum step lies 0.26 ± 0.05 V from that of the stack with no layer, for an unknown cause. So the zero of these shifts is unsure by about that much, and those from the blank were mostly more negative than the measured ones.", "threshold_shift_of_all_cells_V": {"mean": -0.48, "standard_error": 0.07, "cells": 128, "mean_from_the_stack_with_no_layer": -0.215}, "r2SCAN": {"vacuum_step_hafnia_less_silica_eV": -0.632, "slab_gap_eV": 4.224, "highest_filled_state_shares": {"O": 0.95, "Si": 0.0, "Hf": 0.05, "Sm": 0.0, "Nd": 0.0}, "lowest_empty_state_shares": {"O": 0.52, "Si": 0.01, "Hf": 0.24, "Sm": 0.09, "Nd": 0.15}, "threshold_shift_V": -0.861, "largest_force_left_eV_per_angstrom": 0.091, "dopants": {"Nd": {"effective_coordination_number": 5.11, "oxygen_bond_angstrom": 2.372, "share_of_its_oxygens_on_Si": 0.46, "share_of_its_oxygens_on_Hf": 0.54}, "Sm": {"effective_coordination_number": 5.6, "oxygen_bond_angstrom": 2.38, "share_of_its_oxygens_on_Si": 0.23, "share_of_its_oxygens_on_Hf": 0.77}}, "Si_O_Si_bridges": 44, "oxygens_on_one_Si": 8, "O_O_bonds": 0}, "HSE06_on_that_structure": {"vacuum_step_hafnia_less_silica_eV": -0.744, "slab_gap_eV": 5.304}, "structure_from_the_learned_potentials": {"cell_angstrom": [10.5, 10.5, 29.0], "elements": "O Si Si O O Si Si O O Si O O Si O O O O O Si O O O O O O O O O Si O O Si O O O Si Si O O O Si O O O Si O O Si O O Si Si Si O Si O O O O Si O O Si Si Si O Si Si O O O O Hf Hf O Hf Hf O O O Hf Hf O O O O O O O O O O Hf O O O Hf Hf Hf O O O O O O Hf O Hf O O O O O O O O O Hf Hf Hf O O O Hf O O O Hf O O Hf Hf Hf O O Hf O O Hf O O Hf O Hf O O Sm O Nd O Nd O O Nd Nd O O O O Sm O Nd Nd O", "tags": "10001011111010010011000010101010111011110000100001011100011010100010011012111211221212221212222112122111222112121122222121111112121121222211112211111111111111111111", "positions_angstrom": [[10.204, 10.46, 10.011], [2.773, 7.508, 6.015], [5.548, 6.995, 6.819], [3.584, 1.217, 7.76], [2.539, 2.708, 9.78], [3.217, 6.475, 8.525], [9.98, 5.06, 10.55], [3.859, 2.638, 14.222], [3.401, 0.247, 10.138], [4.156, 10.141, 11.405], [7.672, 2.632, 9.135], [2.497, 7.604, 7.614], [2.916, 1.544, 13.463], [8.548, 8.969, 5.857], [0.393, 4.509, 6.593], [0.168, 8.975, 12.208], [6.854, 7.806, 7.331], [10.115, 5.268, 8.956], [3.641, 1.624, 9.309], [3.75, 8.628, 11.632], [9.142, 8.653, 8.427], [6.147, 5.694, 6.057], [2.276, 0.732, 5.627], [8.913, 0.657, 7.394], [0.625, 4.016, 11.047], [10.33, 0.14, 5.25], [1.972, 2.195, 12.311], [8.212, 4.478, 7.301], [9.83, 10.249, 11.616], [4.796, 1.503, 5.477], [8.69, 4.383, 11.29], [2.027, 4.667, 6.547], [3.201, 6.599, 10.111], [10.066, 1.069, 12.414], [5.105, 2.136, 9.755], [0.05, 9.358, 8.848], [6.165, 3.29, 9.338], [7.106, 1.631, 12.119], [5.766, 9.977, 11.305], [1.814, 7.07, 12.191], [6.69, 4.342, 6.758], [7.545, 0.778, 5.134], [4.416, 7.71, 5.863], [2.776, 3.269, 6.137], [7.164, 0.327, 11.237], [5.593, 3.934, 7.9], [2.401, 5.958, 5.579], [9.656, 5.201, 7.409], [9.346, 6.672, 6.798], [6.952, 4.486, 13.273], [8.824, 0.057, 5.862], [2.146, 3.404, 11.201], [0.616, 7.71, 11.296], [0.883, 8.253, 9.777], [1.202, 10.078, 5.955], [2.55, 5.073, 8.035], [4.798, 6.534, 8.179], [10.044, 6.519, 11.222], [3.115, 4.457, 11.848], [6.364, 1.635, 5.89], [6.208, 4.317, 10.564], [6.475, 1.238, 7.473], [7.167, 4.968, 11.712], [3.366, 1.736, 6.244], [7.773, 1.135, 8.456], [0.888, 9.844, 7.545], [3.348, 7.032, 11.656], [8.456, 7.984, 7.123], [6.737, 3.186, 5.646], [4.346, 6.504, 12.784], [7.502, 0.162, 9.662], [1.851, 8.677, 5.361], [4.413, 3.591, 19.713], [4.532, 2.117, 23.441], [6.29, 10.002, 20.174], [7.886, 8.77, 19.698], [6.935, 5.86, 18.782], [2.78, 0.968, 23.865], [7.448, 9.421, 17.803], [9.717, 9.578, 20.11], [2.778, 10.034, 22.337], [6.284, 10.032, 22.336], [6.381, 4.49, 20.281], [4.531, 3.37, 21.859], [2.09, 0.735, 14.573], [6.283, 8.66, 23.806], [9.781, 8.659, 23.817], [8.042, 8.622, 21.854], [6.143, 7.463, 19.66], [2.779, 6.221, 23.866], [2.707, 2.45, 18.986], [4.531, 0.645, 22.05], [9.779, 4.779, 22.342], [8.031, 5.897, 22.046], [6.282, 0.968, 23.864], [4.854, 5.753, 15.482], [7.947, 2.839, 19.755], [4.531, 7.367, 23.438], [3.554, 5.961, 17.103], [1.023, 8.621, 21.854], [8.033, 3.372, 21.857], [2.735, 4.219, 16.502], [8.791, 1.915, 15.03], [4.532, 9.894, 18.114], [1.03, 0.648, 22.048], [2.778, 4.78, 22.344], [4.53, 5.894, 22.051], [8.736, 2.984, 16.704], [8.03, 1.597, 18.086], [6.282, 3.409, 23.812], [9.995, 2.353, 19.774], [8.033, 0.648, 22.045], [0.298, 3.238, 17.302], [1.564, 10.439, 17.179], [1.03, 3.37, 21.862], [2.777, 8.66, 23.805], [6.281, 6.219, 23.864], [8.033, 2.115, 23.439], [6.281, 4.781, 22.341], [6.138, 0.549, 18.146], [4.532, 8.62, 21.854], [2.779, 9.813, 20.262], [5.88, 2.132, 19.435], [4.354, 8.682, 19.616], [7.577, 7.065, 14.459], [10.07, 4.963, 20.292], [2.719, 4.667, 20.241], [8.033, 7.367, 23.437], [9.221, 4.787, 15.693], [9.777, 3.407, 23.815], [6.857, 5.331, 15.248], [0.948, 3.791, 19.339], [1.028, 7.368, 23.438], [1.053, 5.614, 18.212], [9.778, 6.216, 23.866], [9.781, 10.029, 22.339], [9.781, 0.964, 23.866], [1.028, 5.896, 22.05], [7.804, 8.424, 16.0], [5.299, 1.335, 16.522], [8.166, 4.222, 18.393], [0.718, 4.972, 16.17], [2.781, 3.41, 23.817], [1.03, 2.114, 23.444], [6.826, 9.673, 14.805], [9.718, 8.603, 15.927], [0.338, 6.901, 19.828], [8.718, 7.015, 19.182], [6.317, 8.056, 12.877], [7.038, 6.601, 16.91], [3.022, 1.806, 16.614], [2.025, 6.643, 15.784], [3.329, 7.353, 18.55], [0.979, 0.422, 19.292], [9.822, 3.063, 13.3], [6.877, 3.496, 15.98], [3.973, 0.505, 12.754], [4.934, 4.942, 18.277], [7.124, 6.541, 11.532], [3.264, 4.848, 14.011], [8.259, 9.744, 11.831], [1.264, 9.063, 15.454], [6.442, 1.59, 14.465], [1.123, 4.257, 14.326]]}, "structure_after_r2SCAN": {"cell_angstrom": [10.5, 10.5, 29.0], "elements": "O Si Si O O Si Si O O Si O O Si O O O O O Si O O O O O O O O O Si O O Si O O O Si Si O O O Si O O O Si O O Si O O Si Si Si O Si O O O O Si O O Si Si Si O Si Si O O O O Hf Hf O Hf Hf O O O Hf Hf O O O O O O O O O O Hf O O O Hf Hf Hf O O O O O O Hf O Hf O O O O O O O O O Hf Hf Hf O O O Hf O O O Hf O O Hf Hf Hf O O Hf O O Hf O O Hf O Hf O O Sm O Nd O Nd O O Nd Nd O O O O Sm O Nd Nd O", "tags": "10001011111010010011000010101010111011110000100001011100011010100010011012111211221212221212222112122111222112121122222121111112121121222211112211111111111111111111", "positions_angstrom": [[10.234, 10.453, 10.019], [2.773, 7.508, 6.015], [5.548, 6.995, 6.819], [3.584, 1.217, 7.76], [2.443, 2.641, 9.676], [3.217, 6.475, 8.525], [9.954, 4.991, 10.533], [3.598, 2.514, 14.202], [3.405, 0.192, 10.12], [4.194, 10.114, 11.375], [7.641, 2.627, 9.139], [2.497, 7.604, 7.614], [2.8, 1.375, 13.366], [8.548, 8.969, 5.857], [0.393, 4.509, 6.593], [0.162, 8.938, 12.212], [6.854, 7.806, 7.331], [10.115, 5.268, 8.956], [3.6, 1.592, 9.308], [3.824, 8.592, 11.653], [9.142, 8.653, 8.427], [6.147, 5.694, 6.057], [2.276, 0.732, 5.627], [8.913, 0.657, 7.394], [0.453, 3.799, 10.985], [10.33, 0.14, 5.25], [1.982, 1.976, 12.123], [8.212, 4.478, 7.301], [9.841, 10.236, 11.626], [4.796, 1.503, 5.477], [8.588, 4.392, 11.178], [2.027, 4.667, 6.547], [3.167, 6.621, 10.1], [10.039, 1.062, 12.417], [5.06, 2.115, 9.751], [0.05, 9.358, 8.848], [6.121, 3.266, 9.329], [7.116, 1.61, 12.109], [5.796, 9.96, 11.253], [1.848, 7.096, 12.216], [6.69, 4.342, 6.758], [7.545, 0.778, 5.134], [4.416, 7.71, 5.863], [2.776, 3.269, 6.137], [7.198, 0.301, 11.234], [5.593, 3.934, 7.9], [2.401, 5.958, 5.579], [9.656, 5.201, 7.409], [9.346, 6.672, 6.798], [6.902, 4.449, 13.132], [8.824, 0.057, 5.862], [2.0, 3.264, 11.12], [0.621, 7.672, 11.299], [0.855, 8.218, 9.775], [1.202, 10.078, 5.955], [2.55, 5.073, 8.035], [4.798, 6.534, 8.179], [10.126, 6.413, 11.268], [2.91, 4.394, 11.723], [6.364, 1.635, 5.89], [6.1, 4.323, 10.517], [6.475, 1.238, 7.473], [7.088, 5.009, 11.608], [3.366, 1.736, 6.244], [7.773, 1.135, 8.456], [0.888, 9.844, 7.545], [3.363, 7.009, 11.641], [8.456, 7.984, 7.123], [6.737, 3.186, 5.646], [4.372, 6.409, 12.709], [7.536, 0.156, 9.657], [1.851, 8.677, 5.361], [4.048, 3.357, 19.545], [4.168, 1.866, 23.264], [5.938, 9.786, 20.012], [7.543, 8.559, 19.535], [6.609, 5.672, 18.635], [2.417, 0.718, 23.689], [7.136, 9.247, 17.653], [9.408, 9.34, 19.914], [2.415, 9.783, 22.161], [5.92, 9.782, 22.16], [6.024, 4.267, 20.105], [4.168, 3.119, 21.683], [1.995, 0.442, 14.391], [5.92, 8.409, 23.63], [9.418, 8.408, 23.641], [7.679, 8.371, 21.678], [5.772, 7.262, 19.478], [2.416, 5.97, 23.69], [2.329, 2.22, 18.772], [4.168, 0.394, 21.874], [9.415, 4.528, 22.166], [7.667, 5.647, 21.87], [5.919, 0.717, 23.688], [4.526, 5.629, 15.448], [7.575, 2.631, 19.574], [4.167, 7.116, 23.261], [3.159, 5.735, 17.02], [0.66, 8.37, 21.678], [7.67, 3.121, 21.681], [2.344, 4.027, 16.301], [8.396, 1.754, 14.87], [4.217, 9.6, 17.923], [0.667, 0.398, 21.872], [2.414, 4.53, 22.168], [4.166, 5.644, 21.875], [8.358, 2.807, 16.539], [7.636, 1.419, 17.888], [5.919, 3.158, 23.636], [9.642, 2.116, 19.555], [7.67, 0.397, 21.869], [-0.098, 3.07, 17.093], [1.245, 10.307, 17.025], [0.666, 3.119, 21.685], [2.413, 8.41, 23.629], [5.917, 5.969, 23.688], [7.67, 1.864, 23.263], [5.917, 4.531, 22.165], [5.772, 0.327, 17.999], [4.169, 8.369, 21.678], [2.401, 9.592, 20.087], [5.507, 1.903, 19.289], [3.99, 8.453, 19.456], [7.283, 6.946, 14.343], [9.729, 4.743, 20.106], [2.349, 4.43, 20.064], [7.669, 7.116, 23.261], [8.812, 4.636, 15.532], [9.413, 3.156, 23.639], [6.556, 5.209, 15.131], [0.571, 3.585, 19.133], [0.664, 7.117, 23.262], [0.754, 5.393, 18.003], [9.414, 5.965, 23.69], [9.418, 9.778, 22.163], [9.417, 0.713, 23.69], [0.665, 5.645, 21.874], [7.531, 8.294, 15.854], [4.917, 1.131, 16.397], [7.808, 4.021, 18.228], [0.323, 4.804, 15.979], [2.417, 3.159, 23.64], [0.667, 1.864, 23.267], [6.577, 9.564, 14.637], [9.442, 8.452, 15.765], [0.091, 6.78, 19.677], [8.353, 6.797, 19.052], [6.219, 8.019, 12.735], [6.773, 6.444, 16.782], [2.671, 1.636, 16.441], [1.683, 6.492, 15.598], [2.89, 7.121, 18.48], [0.647, 0.241, 19.147], [9.296, 2.999, 13.17], [6.495, 3.333, 15.78], [4.041, 0.479, 12.73], [4.553, 4.718, 18.132], [7.105, 6.568, 11.365], [2.925, 4.787, 13.935], [8.274, 9.704, 11.812], [1.017, 8.905, 15.319], [6.103, 1.417, 14.397], [0.68, 4.087, 14.139]]}, "notes_on_the_results": {"known_limit": "Where our DFT code holds a lanthanide's 4f shell in the core, it uses pslibrary's PAW files with an added f projector. That projector was set by agreement with VASP, so a repeat in VASP isn't wholly independent. "}, "run_times": ["melt and quench of 2 cells with the learned potential PET-MAD, 64 runs (164 atoms): 2,916 to 4,838 s each on 4 vCPUs (AMD EPYC, Intel Xeon).", "r²SCAN relaxation in our DFT code, 128 runs (164 atoms): 154 to 1,115 s each on 16 vCPUs (AMD EPYC, Intel Xeon).", "HSE06 single point in our DFT code, 4 runs (164 atoms): 474 to 1,267 s each on 16 vCPUs (AMD EPYC, Intel Xeon)."]}